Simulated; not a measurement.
{"formula": "Nb2VO6", "space_group": "P4_2/mnm", "property": "altermagnetism and spin splitting", "method": {"name": "r²SCAN+U (U = 1 eV on V)", "program": "dft", "known_error": "Its classing of a given order agreed with a second analysis for all 137 antiferromagnets in our tests, so it is as sure as the calculated order and structure."}, "notes": ["These values belong to the calculated collinear order, which may well not be the real one, and another order would have others.", "In the calculated order, spins are opposed in half of the V–V pairs at 4.78 Å and in half at 5.67 Å. The real crystal's pattern can be another.", "The remaining notes are on the crystal's structure and ground state.", "In our tests on oxides, the gap in r²SCAN with a U missed measured ones by 0.5 eV on average, and was about as often too wide as too narrow.", "r²SCAN+U can choose the wrong magnetic order, or give one to a crystal that really has none."], "structure": {"cell": {"a": 4.778, "c": 9.104}, "sites": [["Nb", "4e", 0, 0, 0.3302], ["V", "2a", 0, 0, 0], ["O", "4f", 0.3111, 0.3111, 0], ["O", "8j", 0.2966, 0.2966, 0.3259]], "relaxed_in": "r²SCAN+U (U = 1 eV on V)", "starting_structure": "a guess, made by putting other elements into another crystal's structure, and relaxing or resizing it with learned potentials"}, "values": {"is_altermagnet": false, "largest_spin_moment_within_a_sphere_μB": 2.04, "best_other_order_less_best_altermagnet_meV_per_magnetic_atom": -11}, "ground_state": {"method": "r²SCAN+U", "program": "dft", "energy_above_hull_meV_per_atom": 0, "magnetic_order": "antiferromagnetic"}, "notes_on_the_results": {"notes": ["It isn't an altermagnet, since a translation takes one spin's atoms to the other's, which makes the two spins' bands the same at every k-point. Of the orders that were searched, the best altermagnet lies 11 meV per V higher."]}}